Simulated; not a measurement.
{"film": "amorphous In–Ga–Zn oxide (In:Ga:Zn = 4:1:1)", "defect": "one H in an oxygen vacancy", "method": "Plane-wave PAW DFT in VASP 6.6.1, with the potentials In_d, Ga_d_GW, Zn, O and H, at 450 eV, in a periodic amorphous cell of about 72 metal atoms, made self-consistent at the one k-point (¼, ¼, ¼). Each run begins with a rough one in PBEsol, which in a charged cell gives a BRMIX warning, as it starts from neutral atoms. Every run is a single point at a structure that r²SCAN relaxed in our DFT code, in a cell that a learned potential had quenched. A defect's structure is a minimum from a search about one site. It needn't be the lowest there, nor its charge the stable one. The cell has one defect for about 100 O, and a uniform background cancels any charge. Its O are matched to the perfect film's by the least movement, which also names any vacant site, and a distance from the defect is from the nearest of that site and its H. r²SCAN and LAK are meta-GGAs, and HSE06 is a screened hybrid. A quadrupole coupling, as NMR sees it, is C_Q = eQV_zz/h, where V_zz is the largest principal value in size of the electric field gradient at the nucleus, with the atoms at rest and no spin. η is that tensor's asymmetry, from 0 to 1, and near 1 the sign of C_Q means little. Q is 2.85783 for ²H, −25.58 for ¹⁷O, 772 for ¹¹⁵In, 107 for ⁷¹Ga and 122 for ⁶⁷Zn, in mb (Pyykkö, Mol. Phys. 116, 1328, 2018), the last good to 8%. The cores are frozen, so their polarisation is left out. The atoms described are any H, any hydroxyl's O, the nearest metal to any H on metal and, where electrons are trapped, the nearby metal or pair of metals whose spheres gain most s electrons in r²SCAN. Beside an H, those must also match the metals that hold the electrons in our DFT code. If that leaves no O or no metal, the most changed one is added, which is that within 4 Å whose 1s level the defect moves most, up or down. In, Ga and Zn count as bonded to O within 2.65, 2.35 and 2.5 Å, and to H within 2.45, 2.2 and 2.25, and H to O within 1.3.", "film's_making": "The film is modelled by 7 cubic, periodic and stoichiometric cells of 174 atoms, with no surface and no hydrogen of their own. A learned potential cooled each from a melt, at 10 K/ps from 1,900 to 700 K, at no pressure. 1 more of this film's cells was dropped for beginning to crystallise. r²SCAN relaxed the cells to zero pressure, though a cube keeps a shear stress of about 1 GPa, and aged them: it put a vacancy (neutral, and +2) or a proton at each O, or a hydride beside each metal atom, relaxed, undid that and relaxed again, and kept any form that was over 0.04 eV lower with no O–O or metal–metal bond. A wider search can still find lower ones. A sputtered or ALD film isn't made so, and its structure may differ.", "known_errors": "Against PySCF's r²SCAN with all electrons in 11 small molecules, the gradients at In, Ga and Zn were on average 10 to 12% too small with the usual potentials, and 2 to 4% with semicore ones, which free the next s and p shells. With either they were about 4% too small at O, and 3% too large at H. In four cells of amorphous InGaZnO₄, semicore potentials raised In's by 10%, Ga's by 9% and Zn's by 4%. No value here is corrected for that. In five defects' cells with the usual potentials, a cutoff of 600 eV or four k-points moved an element's in r²SCAN by under 1% on average. No larger cell was tried, and no second code has repeated a film.", "lab_check": "Against seven measured couplings of Zn, Ga and O in crystalline oxides and hydroxides, r²SCAN's median miss was 20%, which misses our bar of 15%, LAK's 20% and HSE06's 18%. r²SCAN's were 20 to 26% too small at three Ga, 43% at the one Zn, and up to 17% too large at three O. With semicore potentials, which we tried afterwards, its median miss was 18%. We found none at In or H, or in a film.", "series": "Quadrupole couplings: single H atoms in oxygen vacancies in amorphous In–Ga–Zn oxide (In:Ga:Zn = 4:1:1)", "cell": {"name": "cell 1, site 98", "atoms_with_no_defect": "In48 Ga12 Zn12 O102", "side_Å": 13.16, "film's_density_g/cm³": 6.37}, "charge": "−1", "hydrogen_is": "H on metal", "metals_about_the_vacant_site_in_the_perfect_film": "In4", "atoms_within_4_Å_of_the_defect_or_described_below,_by_their_numbers_in_this_cell,_xyz_in_Å": "the vacant site: 0.18 -0.23 -0.28; H 173: 0.00 0.00 0.00; In 7: -0.77 -1.70 0.14; In 0: 2.09 -0.19 -0.80; In 23: 0.33 0.63 2.12; O 116: 1.22 -2.25 -1.06; O 105: 2.14 -0.26 1.31; O 153: 0.76 -0.21 -2.73; O 111: -2.54 -0.46 0.24; O 149: -1.34 2.30 -0.65; O 123: -0.49 -1.35 2.34; In 29: -0.88 1.26 -2.46; O 135: -1.46 -2.16 -1.95; O 167: 0.84 2.56 1.63; In 35: 0.31 -2.23 -3.08; O 129: -1.91 1.16 2.65; In 21: -2.97 1.64 0.79; In 1: 2.13 2.59 -1.65; O 168: -0.56 -3.74 0.62; In 39: -3.47 -0.96 -1.48; O 172: 0.76 2.40 -3.18; In 37: -0.40 3.90 0.55; O 154: -2.75 0.44 -2.86", "about_this_form": ["A wider search in r²SCAN has since found a lower form at this site and charge.", "In r²SCAN this form's highest filled level lies over the conduction edge or within 0.3 eV of it, so in a larger cell the band may take its electrons.", "Its H is bonded as at charge +1, and metals nearby trap the two further electrons. Except in Ga-rich films with no In, such forms nearly always lie over their site's form at +1 in HSE06, even with the Fermi level at the conduction edge."], "nuclei": [{"nucleus": "²H of atom 173", "is": "an H on metal", "neighbours_(and_how_many_O_each_metal_has)": "In at 1.87 Å (5 O), In at 2.23 Å (5 O), In at 2.25 Å (4 O); nearest O at 2.52 and 2.59 Å", "C_Q_MHz": {"r²SCAN": 0.029, "LAK": 0.03, "HSE06": 0.03}, "η": {"r²SCAN": 0.53, "LAK": 0.54, "HSE06": 0.56}}, {"nucleus": "¹⁷O of atom 129", "is": "the most changed O within 4 Å", "neighbours_(and_how_many_O_each_metal_has)": "In at 2.17 Å (6 O), In at 2.20 Å (6 O), In at 2.35 Å (6 O), In at 2.36 Å (5 O)", "from_the_defect_Å": 3.47, "in_the_perfect_film": "In at 2.13 Å (6 O), In at 2.14 Å (6 O), In at 2.21 Å (6 O)", "moved_from_there_Å": 0.2, "in_the_perfect_film_in_r²SCAN": {"C_Q_MHz": 3.47, "η": 0.65}, "C_Q_MHz": {"r²SCAN": 2.14, "LAK": 2.05, "HSE06": 2.31}, "η": {"r²SCAN": 0.78, "LAK": 0.75, "HSE06": 0.78}}, {"nucleus": "¹¹⁵In of atom 7", "is": "the nearest metal to an H on metal", "neighbours": "O at 2.11, 2.17, 2.25, 2.25 and 2.38 Å; H at 1.87 Å; nearest metal In at 3.23 Å", "from_the_defect_Å": 1.8, "in_the_perfect_film": "O at 2.06, 2.07, 2.12, 2.21 and 2.21 Å; nearest metal In at 3.15 Å", "moved_from_there_Å": 0.4, "in_the_perfect_film_in_r²SCAN": {"C_Q_MHz": -251, "η": 0.35}, "C_Q_MHz": {"r²SCAN": -251, "LAK": -249, "HSE06": -262}, "η": {"r²SCAN": 0.12, "LAK": 0.11, "HSE06": 0.1}}, {"nucleus": "¹¹⁵In of atom 1", "is": "a metal with a share of the trapped electrons", "neighbours": "O at 2.06, 2.10 and 2.16 Å; nearest metal In at 2.90 Å", "from_the_defect_Å": 3.69, "in_the_perfect_film": "O at 2.09, 2.12, 2.17, 2.20, 2.21 and 2.25 Å; nearest metal Ga at 2.97 Å", "moved_from_there_Å": 1.47, "s_electrons_gained_in_r²SCAN": 0.2, "in_the_perfect_film_in_r²SCAN": {"C_Q_MHz": -166, "η": 0.41}, "C_Q_MHz": {"r²SCAN": 109, "LAK": 119, "HSE06": 119}, "η": {"r²SCAN": 0.35, "LAK": 0.61, "HSE06": 0.4}}, {"nucleus": "¹¹⁵In of atom 0", "is": "a metal with a share of the trapped electrons", "neighbours": "O at 2.11, 2.14, 2.26 and 2.35 Å; H at 2.25 Å; nearest metal In at 2.90 Å", "from_the_defect_Å": 1.99, "in_the_perfect_film": "O at 2.06, 2.09, 2.11, 2.20 and 2.24 Å; nearest metal In at 3.27 Å", "moved_from_there_Å": 0.75, "s_electrons_gained_in_r²SCAN": 0.06, "in_the_perfect_film_in_r²SCAN": {"C_Q_MHz": 282, "η": 0.23}, "C_Q_MHz": {"r²SCAN": 109, "LAK": 116, "HSE06": 117}, "η": {"r²SCAN": 0.98, "LAK": 0.89, "HSE06": 0.96}}], "other_atoms_within_4_Å": {"columns": "the atom (and its neighbours), its distance from the defect in Å, C_Q in MHz in the perfect film in r²SCAN, the same here in r²SCAN, LAK and HSE06, and η here in r²SCAN", "rows": ["In 23 (5 O and 1 H, was 5 O) 2.23 230 -208 -207 -217 0.79", "O 116 (In4, was In3) 2.40 4.42 2.45 2.31 2.57 0.33", "O 105 (In3) 2.52 4.76 4.75 4.38 5.05 0.37", "O 153 (In3Ga) 2.52 1.64 -1.87 -1.85 -1.96 0.58", "O 111 (In3) 2.59 5.60 5.40 4.99 5.69 0.24", "O 149 (In4) 2.74 2.61 -3.51 -3.30 -3.65 0.69", "O 123 (In4) 2.75 -1.53 -1.71 -1.58 -1.84 0.02", "In 29 (6 O, was 5 O) 2.84 -87 300 298 314 0.69", "O 135 (In3Ga, was In2Ga) 3.05 4.92 3.12 2.92 3.26 0.54", "O 167 (In4) 3.15 2.08 2.40 2.25 2.50 0.30", "In 35 (5 O) 3.45 266 285 282 300 0.87", "In 21 (6 O) 3.48 126 97 97 104 0.08", "O 168 (In2Ga) 3.70 5.74 5.02 4.72 5.23 0.26", "In 39 (5 O, was 4 O) 3.89 210 174 171 184 0.98", "O 172 (In2Ga) 3.95 4.95 -2.06 -1.91 -2.14 0.74", "In 37 (6 O, was 5 O) 3.96 175 -244 -242 -256 0.04", "O 154 (In3) 3.96 6.51 4.28 3.90 4.54 0.20"]}, "run_times": ["r²SCAN ground state, with core levels and field gradients, in VASP, 2 runs (174 atoms): 475 to 795 s each on 16 vCPUs (AMD EPYC, Intel Xeon).", "LAK ground state, with core levels and field gradients, in VASP (174 atoms): 801 s on 16 vCPUs (AMD EPYC).", "HSE06 ground state, with core levels and field gradients, in VASP (174 atoms): 3,948 s on 16 vCPUs (AMD EPYC)."]}